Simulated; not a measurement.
{"formula": "Sc2NiSi2", "space_group": "C2/m", "property": "a calculation that gave no result", "of": {"calculation": "magnetocrystalline anisotropy", "settings": {"functional": "r2SCAN", "self-consistent": false}}, "method": {"name": "magnetocrystalline anisotropy, for the crystal as relaxed in r²SCAN", "program": "dft"}, "notes": ["The remaining notes are on the crystal's structure and ground state.", "r²SCAN can give a metal moments that are too large, or that the real one lacks, and can choose the wrong order."], "structure": {"cell": {"a": 9.726, "b": 3.98, "c": 9.439, "beta": 118.14}, "sites": [["Sc", "4i", 0.0023, 0, 0.3266], ["Sc", "4i", 0.1856, 0, 0.1025], ["Ni", "4i", 0.2749, 0, 0.64], ["Si", "4i", 0.3555, 0, 0.4351], ["Si", "4i", 0.4873, 0, 0.122]], "relaxed_in": "r²SCAN", "starting_structure": "a calculated one from the Alexandria database"}, "ground_state": {"method": "r²SCAN", "program": "dft", "energy_above_hull_meV_per_atom": 3, "magnetic_order": "ferromagnetic"}, "notes_on_the_results": {"notes": ["The anisotropy is not settled, since the spins' response to spin–orbit coupling could not be solved."]}, "run_times": {"this_calculation": ["r²SCAN single point with force-theorem magnetic anisotropy, stopped by an error (10 atoms, 288 k-points, spin-polarised): 44 s on 16 vCPUs (AMD EPYC)."]}}